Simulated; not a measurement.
{"formula": "K2ZnSn2Se6", "space_group": "P4/ncc", "property": "relaxed structure and ground state", "method": {"name": "AM05", "program": "VASP 6.6.1", "in_general": "The crystal is relaxed with density functional theory in VASP, a plane-wave PAW code, using AM05, a GGA functional, with spin. DFT starts from a learned potential's guess (PET-MAD or PET-OMat) where that lies near the starting structure, and from the starting structure too where the guess goes far. A few collinear magnetic orders are tried wherever a moment survives, and the relaxation keeps the starting symmetry unless such an order lowers it. All this is at 0 K, for perfectly ordered crystals, without zero-point energy, spin–orbit coupling, a Hubbard U or long-range dispersion forces. VASP gives the energies, forces and stresses, and our own optimiser moves the atoms and the cell, with the stress corrected for the finite cutoff."}, "values": {"volume_Å3_per_atom": 31.12, "density_g_per_cm3": 4.15, "formation_energy_eV_per_atom": -0.713, "band_gap_eV": 1.59, "least_direct_gap_eV": 1.63, "magnetic_order": "none"}, "structure": {"origin_choice": 2, "cell": {"a": 8.361, "c": 19.585}, "sites": [["K", "4c", 0.25, 0.25, 0.0314], ["K", "4c", 0.25, 0.25, 0.3235], ["Zn", "4b", 0.75, 0.25, 0], ["Sn", "8e", 0.75, 0.25, 0.1612], ["Se", "8f", 0.0879, 0.9121, 0.25], ["Se", "16g", 0.073, 0.5987, 0.0803]], "relaxed_in": "AM05", "starting_structure": "a measured one from the Crystallography Open Database", "before_relaxation": {"space_group": "P4/ncc", "origin_choice": 2, "cell": {"a": 8.151, "c": 19.57}, "sites": [["K", "4c", 0.25, 0.25, 0.0252], ["K", "4c", 0.25, 0.25, 0.3234], ["Zn", "4b", 0.75, 0.25, 0], ["Sn", "8e", 0.75, 0.25, 0.1617], ["Se", "8f", 0.0853, 0.9147, 0.25], ["Se", "16g", 0.0711, 0.5924, 0.0815]]}}, "measured": ["Measured at an unlisted temperature: a = 8.151 Å and c = 19.570 Å (Zhou et al., Dalton Transactions, 2016; COD 7038846). The relaxed volume is 5.3% larger. In the measured cell, the relaxed fractional coordinates put every atom within 0.13 Å of its measured place."], "notes_on_the_results": {"notes": ["Relaxed K₂ZnSn₂Se₆: space group P4/ncc, 44 atoms in the primitive cell, 31.12 Å³ per atom, 4.15 g/cm³", "Neighbours: K1 has 8 Se (4 at 3.41 and 4 at 3.70 Å). K2 has 8 Se (4 at 3.45 and 4 at 3.53 Å). Zn has 4 Se at 2.50 Å [ZnSe₄ tetrahedron, angles 102 to 113°]. Sn has 4 Se (2 at 2.51 and 2 at 2.59 Å) [SnSe₄ tetrahedron, angles 96 to 118°]. Se1 has 2 Sn at 2.59 Å (84° apart) and 2 K at 3.45 Å. Se2 has 1 Zn at 2.50 Å, 1 Sn at 2.51 Å (Zn–Se–Sn 78°) and 3 K (1 at 3.41, 1 at 3.53 and 1 at 3.70 Å). The shortest Zn–Sn distance is 3.16 Å and Sn–Sn 3.48 Å.", "Formation energy: −0.713 eV per atom, from bcc K (space group Im-3m), hcp Zn (space group P6_3/mmc), grey Sn (space group Fd-3m) and trigonal Se (space group P3_121).", "Magnetism: no moments survive from a start with parallel spins.", "Band gap (AM05): 1.59 eV, indirect, from a point near k = (0.25, 0.25, 0) to Γ. At their nearest, the two edges' k-points lie 0.27 Å⁻¹ apart. The least direct gap is 1.63 eV, at Γ. Here k is in the reciprocal axes of the conventional cell."]}, "run_times": {"this_calculation": ["The learned potential PET-MAD, first guess at the structure, which DFT may not use (44 atoms): 12 s on 4 vCPUs (Intel Xeon).", "VASP, AM05 single point, 2 runs (44 atoms): 7.5 min (16 k-points) and 1.8 h (9 k-points, spin-polarised, light settings) on 32 vCPUs.", "The learned potential PET-OMat, finite-difference Hessian to precondition DFT's relaxation (44 atoms): 9 s on 4 vCPUs (AMD EPYC).", "VASP, AM05 relaxation (44 atoms, 9 k-points, 3 steps): 24 min on 32 vCPUs (AMD EPYC).", "VASP, AM05 single point with band energies (44 atoms, 8 k-points, bands at 81 k-points): 98 min on 32 vCPUs (AMD EPYC).", "Together these used 126 vCPU-hours."]}}